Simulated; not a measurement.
{"title": "Selective deposition: Mo(CO)₆ [hexacarbonylmolybdenum] on a layer of the inhibitor SiMe₂(nOct)(NMe₂) [(dimethylamino)dimethyl(octyl)silane] on amorphous SiO₂ with 4.1 OH per nm²", "layer": {"each_molecule_binds_by": "SiMe₂(nOct)(NMe₂) + H* → SiC₁₀H₂₃* + C₂H₇N", "molecules_in_the_full_cell": 4, "molecules_per_nm2": 2.8, "note": "The layer is taken as given here, whether or not it would form and last at a process's temperature."}, "notation": "A star marks what is bound to the surface, and an inhibitor's group is written as its formula in square brackets.", "series": [{"series": "Selective deposition: Mo(CO)₆ [hexacarbonylmolybdenum] on a layer of SiMe₂(nOct)(NMe₂) [(dimethylamino)dimethyl(octyl)silane] on each surface", "what_changes": "the surface"}, {"series": "Selective deposition: each precursor on a layer of SiMe₂(nOct)(NMe₂) [(dimethylamino)dimethyl(octyl)silane] on amorphous SiO₂ with 4.1 OH per nm²", "what_changes": "the precursor"}, {"series": "Selective deposition: Mo(CO)₆ [hexacarbonylmolybdenum] on a layer of each inhibitor on amorphous SiO₂ with 4.1 OH per nm²", "what_changes": "the inhibitor"}], "method": {"slab": "The slab was cut from a glass that the learned potential PET-MAD-S 1.6 quenched from the melt, and that r²SCAN+rVV10 relaxed to zero stress. Its lower part is held, and the cut bonds there are capped with H or OH. That potential chose which silanols to condense, and annealed the top, and r²SCAN+rVV10 then chose among several forms. Learned potentials proposed the layer's packing. For this record DFT relaxed all but the 34 held atoms of the slab's 233 (Si₃₃C₄₀H₁₀₀O₆₀), in a periodic cell of 12.05 by 12.04 Å at 91° (1.45 nm²) that is 35 Å high. Those atoms and that height are the full layer's.", "dft": "Plane-wave PAW DFT, with a cutoff of 540 eV (around which the plane waves fade out), the Γ point alone, Gaussian smearing of 0.01 eV and a dipole correction. Each gas is one molecule in a box, at the same cutoff. Structures were converged on r²SCAN+rVV10's own forces, to 0.05 eV/Å, or at worst 0.1, unless a doubt says otherwise, by our optimiser, in which a learned potential only chooses the next point. Each energy is then a single point with a search for lower electronic states, magnetic ones included. The values in HSE06-D3(BJ), optB88-vdW, rev-vdW-DF2 and ωB97M-V are such single points on r²SCAN+rVV10's structures, and not those methods' own minima or saddles.", "search": "The structures were proposed by the potential PET-MAD (PET-MAD-S 1.6, learned from r²SCAN without spin), with D3(BJ) added. For binding, the whole precursor was dropped on the layer from up to 24 starts, and the lowest were briefly annealed with the layer. A reaction's own start counts as bound too, unless the potential's way in to it has a hump that would hinder it. A lower start behind such a hump is noted, or listed as a reaction if it binds by over 1.8 eV. Each search's energies count from the lowest, in DFT, of a few forms of the layer alone, among them any lower one that it had itself made. These reactions were searched, unless a note says otherwise: the sort that is fastest on the clean face and up to two others, at the roomiest places that the layer leaves, and the likeliest of a few sorts of attack on the inhibitor. For each, the precursor was lowered into the layer from up to 24 starts, held with its bonds half made, and annealed. The lowest structures were climbed to saddles, or scanned along those bonds. Where the top was low, the precursor was also drawn back out by stages, to look for a higher point on its way in. DFT then converged the best path's top and its products, but didn't follow the path between them. A saddle has a negative curvature in DFT along the reacting bonds, and may have soft unstable motions besides. Where none was reached, the top is a structure that springs held, without the springs' energy, which can lie above or below the true saddle. Where the way in has a top too, the values are for the one whose free energy at 500 K is estimated to be higher, and each rate takes whichever is higher by its own method and temperature. A second learned potential also annealed some of the best structures, and its structure is used where DFT found that clearly lower. Where that had lowered a saddle much, its products were also relaxed from there, and are given if they're clearly lower. A lower pose or path, or another reaction altogether, may exist.", "states": "All of these are r²SCAN+rVV10's, unless a key names another method. An atom's number is its place in the cell, and a bonded neighbour is any atom within about 1.3 times the sum of the covalent radii, which at a saddle can be a mere contact. Energies count from the surface before the step, with any arriving gas far away. A slab's gap and edges are those of the whole thin slab at its k-points, surface states and underside included, so they aren't the material's own. The dipole is the whole cell's, and is positive where its positive end is on top. The room above a site is the mean distance to the inhibitors' nearest heavy atom from points 1.5, 3 and 4.5 Å above it, each counted up to 6 Å. Positions are those of the precursor and the atoms that hold it, with the vacuum along +z.", "rates": "Rates are by transition-state theory, from each named method's energies on r²SCAN+rVV10's structures, with a value for each temperature. The spread is the range of the methods' logarithms. rev-vdW-DF2 and optB88-vdW are close kin, so their agreement shows little. Gases are ideal, with their translation, rigid rotation, symmetry number and spin. Calculated vibrations are r²SCAN+rVV10's harmonic ones, of the whole molecule and of the surface's light atoms that it engages. A small imaginary one counts as real, and any under 50 cm⁻¹ is raised to that. Estimated vibrations come from a rule of ours, which turns a gas's rigid motions into soft vibrations and is fitted to calculated ones, so their prefactors are only typical ones. On 919 calculated states, most of them outside that fit, it misses the free energy's thermal part by 12% on average (about 13-fold in a rate at 280 °C), and by far more with bulky ligands, so it's shifted to match a like calculated state where there is one. For a bulky precursor that is bonded or reacting on an insulator's layer, that shift instead comes from fits of ours to how tightly its structure is held, made on about 4,000 calculated states. With each face left out in turn, they miss those states' thermal part by 5% on average (about threefold in a rate at 250 °C). They're less sure in the most crowded states, and at a top that is no saddle. Every site is taken to cover 0.2 nm², to match the calculated one, to ignore its neighbours and to trap each molecule that strikes it while it's empty. Desorption follows from that by detailed balance. “At once” marks a constant over kT/h, about 10¹³ s⁻¹, where this theory fails and no spread is given. A reaction's rate is how fast an unreacted site is converted for good, if that were its only reaction. A product can fall back until its by-product leaves, or until a further step uses it up, which is assumed to take a second. Only the time that a site spends unreacted is counted, so a rate can exceed that step's. The rate includes the wait for a molecule, so it can't exceed the collisions, and methods that all reach that limit may still differ on the barrier. Tunnelling, other conformers and a weakly bound molecule's free gliding are left out, so the spread isn't the whole error. These are single steps on an ideal face, and not rates of growth."}, "known_errors": ["This method's transition states missed our check against measurements: r²SCAN+rVV10 put 18 of 19, mostly of small molecules on silicon and metals, lower against the gas than experiments do, and was off by 0.38 eV on average (76% of their mean size, or 3.7 decades in a rate at 250 °C), and rev-vdW-DF2 by 0.30 eV (59%). A second check judged r²SCAN+rVV10's mean errors by pass marks that we fixed beforehand. Its measurements are mostly of small molecules, and its desorptions mostly of weakly bound ones, near 200 K. The 55 free-energy barriers to desorption from metals were 22% off, mostly too high, which passes, but is no better than guessing one value for all (rev-vdW-DF2 was 30% off, mostly too low, and misses). Without Au and Ag r²SCAN+rVV10's error is 32%, which would miss. The 31 on bare oxides and graphite were 18% off, which passes (rev-vdW-DF2 was 29% off, and misses). The 20 prefactors of desorption were 1.5 decades off, mostly too high, which only just passes, but is no better than guessing one value for all. The 16 free-energy barriers to a first reaction on metals were 26% off, mostly too low, which misses (rev-vdW-DF2 was 26% off, mostly too low, and misses). The 14 free-energy barriers to a layer's decomposition on metals were 51% off, mostly too high, which misses, and is no better than guessing one value for all (rev-vdW-DF2 was 50% off, and misses). The worst was four times too high, in a perfect layer that left its fragments no free site, and 3 more layers gave no value. The 10 chances that a precursor reacts at a collision were 4.2 decades off, too high in 8, which misses, and is no better than guessing one value for all (rev-vdW-DF2 was 4.0 decades off, too high in 8, and misses). About half of those references are our estimates from the dose that saturates a face, whereas the calculation is for its best site. The 12 chances that H₂ or CH₄ reacts at a collision with a metal were 1.6 decades off, too high in 12, which passes (rev-vdW-DF2 was 1.0 decades off, too high in 10, and passes). The 43 full layers' densities were 27% off, which misses. On metals the outcome was right for 42 of 43 molecules that react on heating, and 18 of 27 that leave whole, which misses. Another 5 of its slowest cases hadn't ended. No rate was checked for a precursor of Mo, Ru or Hf, on a native oxide, or for any precursor on a layer.", "The layer is one packing in a small periodic cell, on an ideal slab, and a missing molecule repeats in every cell. A real layer has a range of gaps, and boundaries and dirt, and can spread aside to make room. A co-reactant can also change it, as by hydrolysing a silane's remaining ligands. So these numbers don't say whether a real film grows. No barrier in a layer has been checked against a measurement.", "Forty cases on layers were searched again, from another seed and with twice the effort. In r²SCAN+rVV10, 76 bound states moved by 0.06 eV on average (5% of the binding), and three were lower by 0.2 to 0.9 eV. 126 reactions' tops moved by 0.15 eV (13% of their mean distance from the gas's level): 12 were lower by 0.2 to 1.3 eV, and 14 higher by 0.2 to 1.0. So the fastest rate at 250 °C moved over a hundredfold on 17 of 75 faces. Both searches share their potentials and their rules for sites, and can miss the same path.", "Outside the rates, energies are electronic ones, extrapolated to no smearing, with no zero-point, thermal or entropy terms and no spin–orbit coupling. They hold for this slab and coverage, and the slab's size wasn't varied for this case.", "These are calculated steps on ideal slabs, and no forecast of whether or where a film grows, even where the methods agree. A rule that we built on such steps called 22 of 50 published cases of selective deposition rightly (44%), where always saying “no selectivity” gets 25.", "The SiO₂ slab isn't in its lowest form. The values here count from the slab as it was prepared, unless they say otherwise."], "doubts": ["This is one patch of 1.5 nm² of one glass, whose sites differ from each other and from other patches'. It has strained small rings, and hollows about 5 Å deep."], "on_the_full_layer": {"the_layer_alone": {"room_above_the_roomiest_site_Å": 2.6, "gap_eV": {"r²SCAN+rVV10": 5.37, "HSE06-D3(BJ)": 6.27}, "band_edges_from_the_vacuum_eV": {"r²SCAN+rVV10": {"highest_filled": -6.47, "lowest_empty": -1.09}, "HSE06-D3(BJ)": {"highest_filled": -7.09, "lowest_empty": -0.82}}, "dipole_e_Å": 0.16}, "binding": {"value": {"quantity": "adsorption energy of the whole precursor, which is negative where it binds", "eV": {"r²SCAN+rVV10": -0.76, "HSE06-D3(BJ)": -0.79, "optB88-vdW": -0.98, "rev-vdW-DF2": -0.66, "ωB97M-V": -0.84}, "agreement": "The slab's 5 methods with dispersion agree on the sign, and span 0.32 eV, or 42% of r²SCAN+rVV10's value."}, "held_by": "no bond or hydrogen bond, going by distances", "shortest_distances_Å": {"its O to an inhibitor's H": 2.64}, "height_of_its_Mo_above_the_undisturbed_layer's_highest_heavy_atom_Å": -2.3, "bader_charge_of_the_bound_molecule_e": -0.05}, "reactions": [{"sort": "loss of its CO to the gas", "equation": "Mo(CO)₆ → Mo(CO)₅* + CO", "outcome": "DFT converged a saddle.", "doubts": ["Its way in between the inhibitors wasn't followed all the way from the gas, and may have a higher point.", "Some of these results are doubtful; see the notes after them."], "values": [{"quantity": "energy of the saddle, from the layer and the gas apart", "eV": {"r²SCAN+rVV10": 2.09, "HSE06-D3(BJ)": 2.24, "optB88-vdW": 1.95, "rev-vdW-DF2": 2.57, "ωB97M-V": 1.77}, "agreement": "The slab's 5 methods with dispersion agree on the sign, and span 0.80 eV, or 38% of r²SCAN+rVV10's value."}, {"quantity": "barrier, from the bound precursor to the saddle", "eV": {"r²SCAN+rVV10": 2.85, "HSE06-D3(BJ)": 3.03, "optB88-vdW": 2.93, "rev-vdW-DF2": 3.23, "ωB97M-V": 2.61}, "agreement": "The slab's 5 methods with dispersion span 0.62 eV, or 22% of r²SCAN+rVV10's value."}, {"quantity": "that top less the same reaction's on the clean face, each from its own reactants apart, in its own cell and at its own best site, which needn't be the same one", "eV": {"r²SCAN+rVV10": 1.71, "HSE06-D3(BJ)": 1.98, "optB88-vdW": 1.81, "rev-vdW-DF2": 2.05, "ωB97M-V": 1.55}, "agreement": "The slab's 5 methods with dispersion agree on the sign, and span 0.50 eV, or 29% of r²SCAN+rVV10's value."}, {"quantity": "reaction energy with all the products on the surface, from the layer and the gas apart", "eV": {"r²SCAN+rVV10": 2.03, "HSE06-D3(BJ)": 2.16, "optB88-vdW": 1.91, "rev-vdW-DF2": 2.54, "ωB97M-V": 1.67}, "agreement": "The slab's 5 methods with dispersion agree on the sign, and span 0.87 eV, or 43% of r²SCAN+rVV10's value."}, {"quantity": "reaction energy with its last product in the gas, from the layer and the gas apart", "eV": {"r²SCAN+rVV10": 2.01, "HSE06-D3(BJ)": 2.14, "optB88-vdW": 2.09, "rev-vdW-DF2": 2.5, "ωB97M-V": 1.72}, "agreement": "The slab's 5 methods with dispersion agree on the sign, and span 0.78 eV, or 39% of r²SCAN+rVV10's value."}], "states": [{"state": "the reaction's top", "energy_eV": 2.09, "lengths_Å": {"Mo234–O56": 2.67, "Mo234–C235": 3.07}, "height_of_its_Mo_above_the_undisturbed_layer's_highest_heavy_atom_Å": -10.3, "bonded_neighbours_Å": {"O56": "Si62 1.66, Si41 1.66", "Mo234": "C245 1.90, C243 2.02, C241 2.03, C237 2.06, C239 2.06", "C235": "O236 1.13"}, "bader_charges_e": {"O56": -1.68, "Mo234": 1.44, "C235": 1.16}, "gap_eV": {"r²SCAN+rVV10": 2.66, "HSE06-D3(BJ)": 3.39}, "dipole_e_Å": -0.12}, {"state": "the products on the surface", "energy_eV": 2.03, "lengths_Å": {"Mo234–O56": 2.46, "Mo234–C235": 3.79}, "height_of_its_Mo_above_the_undisturbed_layer's_highest_heavy_atom_Å": -10.6, "bonded_neighbours_Å": {"O56": "Si62 1.67, Si41 1.67, Mo234 2.46", "Mo234": "C245 1.91, C243 2.00, C241 2.03, C239 2.05, C237 2.06, O56 2.46", "C235": "O236 1.13"}, "bader_charges_e": {"O56": -1.67, "Mo234": 1.44, "C235": 1.2}, "gap_eV": {"r²SCAN+rVV10": 2.76, "HSE06-D3(BJ)": 3.5}, "dipole_e_Å": -0.15}, {"state": "the surface without what leaves", "energy_eV": 2.01, "lengths_Å": {"Mo234–O56": 2.44}, "height_of_its_Mo_above_the_undisturbed_layer's_highest_heavy_atom_Å": -10.6, "bonded_neighbours_Å": {"O56": "Si62 1.67, Si41 1.68, Mo234 2.44", "Mo234": "C245 1.92, C243 2.01, C241 2.03, C239 2.04, C237 2.06, O56 2.44"}, "bader_charges_e": {"O56": -1.67, "Mo234": 1.44}, "gap_eV": {"r²SCAN+rVV10": 2.82, "HSE06-D3(BJ)": 3.55}, "dipole_e_Å": -0.13}], "positions_Å": {"the reaction's top": "Si41 1.23 3.33 11.64; O56 1.67 4.55 12.68; Si62 1.16 6.11 12.83; Mo234 3.28 3.84 14.69; C235 0.27 3.40 15.08; O236 -0.40 3.17 15.95; C237 2.70 5.36 15.95; O238 2.52 6.12 16.78; C239 4.49 4.82 13.34; O240 5.42 5.04 12.70; C241 2.67 2.58 16.16; O242 2.45 1.92 17.07; C243 4.10 2.37 13.57; O244 4.68 1.68 12.87; C245 4.94 3.98 15.61; O246 5.98 4.20 16.06"}, "notes_on_the_results": {"doubts": ["Its saddle wasn't followed down to the reactants and the products."]}}], "not_searched": ["No attack on the inhibitor was searched, since none of the usual sorts suits it and this precursor."], "rates": {"celsius": [150, 250, 350], "gas_pressure_Pa": 10, "log10_collisions_with_a_site_per_second": [4.2, 4.2, 4.1], "the_whole_molecule": {"vibrations": "estimated", "entropy_of_adsorption_J_per_mol_K_at_250_C_and_1_bar": -162, "desorption": {"log10_prefactor_per_second_at_250_C": 16.4, "arrhenius_activation_energy_eV_at_250_C": {"r²SCAN+rVV10": 0.65, "rev-vdW-DF2": 0.54, "optB88-vdW": 0.87, "HSE06-D3(BJ)": 0.68, "ωB97M-V": 0.72}, "log10_rate_constant_per_second": {"r²SCAN+rVV10": [8.7, 10.2, 11.2], "rev-vdW-DF2": [9.9, 11.2, 12.0], "optB88-vdW": [6.1, 8.1, 9.4], "HSE06-D3(BJ)": [8.3, 9.9, 10.9], "ωB97M-V": [7.8, 9.5, 10.6], "spread": [3.8, 3.1, 2.6]}}, "log10_share_of_sites_taken_if_it_did_not_react": {"r²SCAN+rVV10": [-4.5, -6.0, -7.1], "rev-vdW-DF2": [-5.7, -7.0, -7.9], "optB88-vdW": [-1.9, -3.9, -5.3], "HSE06-D3(BJ)": [-4.1, -5.8, -6.8], "ωB97M-V": [-3.6, -5.3, -6.4], "spread": [3.8, 3.1, 2.6]}}, "reactions": [{"equation": "Mo(CO)₆ → Mo(CO)₅* + CO", "vibrations": "estimated", "over_its_transition_state_from_the_bound_molecule": {"log10_prefactor_per_second_at_250_C": 10.4, "arrhenius_activation_energy_eV_at_250_C": {"r²SCAN+rVV10": 2.84, "rev-vdW-DF2": 3.22, "optB88-vdW": 2.92, "HSE06-D3(BJ)": 3.02, "ωB97M-V": 2.6}, "log10_rate_constant_per_second": {"r²SCAN+rVV10": [-23.4, -16.9, -12.5], "rev-vdW-DF2": [-27.9, -20.6, -15.6], "optB88-vdW": [-24.3, -17.7, -13.2], "HSE06-D3(BJ)": [-25.5, -18.6, -14.0], "ωB97M-V": [-20.5, -14.6, -10.6], "spread": [7.4, 6.0, 5.0]}}, "log10_reverse_rate_constant_per_second": {"r²SCAN+rVV10": [12.1, 12.2, 12.3], "rev-vdW-DF2": [12.5, 12.5, 12.5], "optB88-vdW": [12.4, 12.4, 12.5], "HSE06-D3(BJ)": [12.0, 12.1, 12.2], "ωB97M-V": [11.6, 11.8, 11.9], "spread": [0.9, 0.7, 0.6]}, "log10_chance_that_a_colliding_molecule_reacts_before_it_leaves": {"r²SCAN+rVV10": [-32.1, -27.1, -23.7], "rev-vdW-DF2": [-37.8, -31.8, -27.6], "optB88-vdW": [-30.4, -25.8, -22.6], "HSE06-D3(BJ)": [-33.8, -28.6, -24.9], "ωB97M-V": [-28.3, -24.1, -21.1], "spread": [9.5, 7.7, 6.5]}, "log10_rate_per_site_per_second": {"r²SCAN+rVV10": [-27.9, -23.0, -19.6], "rev-vdW-DF2": [-33.6, -27.6, -23.5], "optB88-vdW": [-26.2, -21.6, -18.5], "HSE06-D3(BJ)": [-29.7, -24.4, -20.8], "ωB97M-V": [-24.1, -19.9, -17.0], "spread": [9.5, 7.7, 6.5]}}]}}, "on_the_layer_with_one_molecule_missing": {"the_layer_alone": {"room_above_the_roomiest_site_Å": 3.8, "gap_eV": {"r²SCAN+rVV10": 5.16, "HSE06-D3(BJ)": 6.06}, "band_edges_from_the_vacuum_eV": {"r²SCAN+rVV10": {"highest_filled": -6.56, "lowest_empty": -1.4}, "HSE06-D3(BJ)": {"highest_filled": -7.19, "lowest_empty": -1.13}}, "dipole_e_Å": -0.08}, "binding": {"value": {"quantity": "adsorption energy of the whole precursor, which is negative where it binds", "eV": {"r²SCAN+rVV10": -0.52, "HSE06-D3(BJ)": -0.55, "optB88-vdW": -0.75, "rev-vdW-DF2": -0.47, "ωB97M-V": -0.58}, "agreement": "The slab's 5 methods with dispersion agree on the sign, and span 0.28 eV, or 54% of r²SCAN+rVV10's value."}, "held_by": "no bond or hydrogen bond, going by distances", "shortest_distances_Å": {"its O to an inhibitor's H": 2.58}, "height_of_its_Mo_above_the_undisturbed_layer's_highest_heavy_atom_Å": -1.3, "bader_charge_of_the_bound_molecule_e": -0.04, "notes_on_the_results": {"doubts": ["The precursor binds less strongly here than on the full layer. That layer's pose was tried here too, less the missing molecule, and did worse than there.", "The search met a form of the layer that lies 0.50 eV below the one that it was given, and its energies count from that."]}}, "reactions": [{"sort": "loss of its CO to the gas", "equation": "Mo(CO)₆ → Mo(CO)₅* + CO", "outcome": "DFT converged a saddle, which in the learned potential leads from the whole precursor to the products. On the way in between the inhibitors, the potential found no hump that lay above both its own top of the reaction and a level 1.1 eV under the gas.", "values": [{"quantity": "energy of the saddle, from the layer and the gas apart", "eV": {"r²SCAN+rVV10": 0.98, "HSE06-D3(BJ)": 0.96, "optB88-vdW": 0.79, "rev-vdW-DF2": 1.13, "ωB97M-V": 0.91}, "agreement": "The slab's 5 methods with dispersion agree on the sign, and span 0.34 eV, or 35% of r²SCAN+rVV10's value."}, {"quantity": "barrier, from the bound precursor to the saddle", "eV": {"r²SCAN+rVV10": 1.5, "HSE06-D3(BJ)": 1.51, "optB88-vdW": 1.54, "rev-vdW-DF2": 1.6, "ωB97M-V": 1.49}, "agreement": "The slab's 5 methods with dispersion span 0.11 eV, or 7% of r²SCAN+rVV10's value."}, {"quantity": "that top less the same reaction's on the clean face, each from its own reactants apart, in its own cell and at its own best site, which needn't be the same one", "eV": {"r²SCAN+rVV10": 0.61, "HSE06-D3(BJ)": 0.71, "optB88-vdW": 0.65, "rev-vdW-DF2": 0.61, "ωB97M-V": 0.7}, "agreement": "The slab's 5 methods with dispersion agree on the sign, and span 0.10 eV, or 16% of r²SCAN+rVV10's value."}, {"quantity": "reaction energy with all the products on the surface, from the layer and the gas apart", "eV": {"r²SCAN+rVV10": 0.39, "HSE06-D3(BJ)": 0.31, "optB88-vdW": 0.17, "rev-vdW-DF2": 0.55, "ωB97M-V": 0.23}, "agreement": "The slab's 5 methods with dispersion agree on the sign, and span 0.38 eV, or 97% of r²SCAN+rVV10's value."}, {"quantity": "reaction energy with its last product in the gas, from the layer and the gas apart", "eV": {"r²SCAN+rVV10": 0.55, "HSE06-D3(BJ)": 0.49, "optB88-vdW": 0.41, "rev-vdW-DF2": 0.67, "ωB97M-V": 0.4}, "agreement": "The slab's 5 methods with dispersion agree on the sign, and span 0.27 eV, or 49% of r²SCAN+rVV10's value."}], "states": [{"state": "the reaction's top", "energy_eV": 0.98, "lengths_Å": {"Mo201–O96": 2.82, "Mo201–C204": 2.98}, "height_of_its_Mo_above_the_undisturbed_layer's_highest_heavy_atom_Å": -5.5, "bonded_neighbours_Å": {"O96": "H97 0.98, Si74 1.63", "Mo201": "C210 1.92, C212 2.02, C206 2.03, C202 2.06, C208 2.06", "C204": "O205 1.13"}, "bader_charges_e": {"O96": -1.49, "Mo201": 1.46, "C204": 1.16}, "gap_eV": {"r²SCAN+rVV10": 2.61, "HSE06-D3(BJ)": 3.33}, "dipole_e_Å": -0.44}, {"state": "the products on the surface", "energy_eV": 0.39, "lengths_Å": {"Mo201–O96": 2.37, "Mo201–C204": 4.86}, "height_of_its_Mo_above_the_undisturbed_layer's_highest_heavy_atom_Å": -5.9, "bonded_neighbours_Å": {"O96": "H97 0.99, Si74 1.64, Mo201 2.37", "Mo201": "C210 1.94, C206 2.03, C202 2.04, C208 2.05, C212 2.06, O96 2.37", "C204": "O205 1.13"}, "bader_charges_e": {"O96": -1.49, "Mo201": 1.46, "C204": 1.21}, "gap_eV": {"r²SCAN+rVV10": 2.94, "HSE06-D3(BJ)": 3.67}, "dipole_e_Å": -0.54}, {"state": "the surface without what leaves", "energy_eV": 0.55, "lengths_Å": {"Mo201–O96": 2.37}, "height_of_its_Mo_above_the_undisturbed_layer's_highest_heavy_atom_Å": -5.9, "bonded_neighbours_Å": {"O96": "H97 0.99, Si74 1.64, Mo201 2.37", "Mo201": "C210 1.94, C206 2.02, C202 2.05, C208 2.05, C212 2.05, O96 2.37"}, "bader_charges_e": {"O96": -1.49, "Mo201": 1.47}, "gap_eV": {"r²SCAN+rVV10": 2.93, "HSE06-D3(BJ)": 3.66}, "dipole_e_Å": -0.52}], "positions_Å": {"the reaction's top": "Si74 7.38 1.83 14.87; O96 7.18 2.73 16.22; H97 7.57 3.62 16.14; Mo201 5.71 2.14 18.55; C202 7.46 2.91 19.30; O203 8.28 3.28 20.00; C204 4.24 2.18 15.95; O205 3.39 1.67 15.42; C206 4.79 3.92 18.90; O207 4.20 4.86 19.18; C208 6.57 0.29 18.25; O209 7.06 -0.74 18.15; C210 5.50 1.73 20.42; O211 5.37 1.51 21.54; C212 3.80 1.46 18.56; O213 2.71 1.20 18.82"}, "notes_on_the_results": {"doubts": ["The search met a form of the layer that lies 0.50 eV below the one that it was given, and its energies count from that."]}}], "not_searched": ["No attack on the inhibitor was searched, since none of the usual sorts suits it and this precursor."], "rates": {"celsius": [150, 250, 350], "gas_pressure_Pa": 10, "log10_collisions_with_a_site_per_second": [4.2, 4.2, 4.1], "the_whole_molecule": {"vibrations": "estimated", "entropy_of_adsorption_J_per_mol_K_at_250_C_and_1_bar": -162, "desorption": {"log10_prefactor_per_second_at_250_C": 16.4, "arrhenius_activation_energy_eV_at_250_C": {"r²SCAN+rVV10": 0.41, "rev-vdW-DF2": 0.35, "optB88-vdW": 0.63, "HSE06-D3(BJ)": 0.44, "ωB97M-V": 0.46}, "log10_rate_constant_per_second": {"r²SCAN+rVV10": [11.6, 12.5, "at once"], "rev-vdW-DF2": [12.2, 13.0, "at once"], "optB88-vdW": [8.8, 10.3, 11.3], "HSE06-D3(BJ)": [11.2, 12.2, 12.9], "ωB97M-V": [10.9, 12.0, 12.7], "spread": [3.4, 2.7, null]}}, "log10_share_of_sites_taken_if_it_did_not_react": {"r²SCAN+rVV10": [-7.4, -8.4, -9.0], "rev-vdW-DF2": [-8.0, -8.9, -9.4], "optB88-vdW": [-4.6, -6.2, -7.2], "HSE06-D3(BJ)": [-7.0, -8.0, -8.7], "ωB97M-V": [-6.7, -7.8, -8.5], "spread": [3.4, 2.7, 2.2]}}, "reactions": [{"equation": "Mo(CO)₆ → Mo(CO)₅* + CO", "vibrations": "calculated and estimated", "over_its_transition_state_from_the_bound_molecule": {"log10_prefactor_per_second_at_250_C": 11.9, "arrhenius_activation_energy_eV_at_250_C": {"r²SCAN+rVV10": 1.48, "rev-vdW-DF2": 1.58, "optB88-vdW": 1.52, "HSE06-D3(BJ)": 1.5, "ωB97M-V": 1.47}, "log10_rate_constant_per_second": {"r²SCAN+rVV10": [-5.7, -2.4, -0.1], "rev-vdW-DF2": [-6.9, -3.3, -0.9], "optB88-vdW": [-6.2, -2.8, -0.4], "HSE06-D3(BJ)": [-5.9, -2.5, -0.2], "ωB97M-V": [-5.6, -2.3, 0.0], "spread": [1.3, 1.0, 0.9]}}, "log10_reverse_rate_constant_per_second": {"r²SCAN+rVV10": [5.3, 6.6, 7.5], "rev-vdW-DF2": [5.4, 6.7, 7.6], "optB88-vdW": [4.9, 6.3, 7.2], "HSE06-D3(BJ)": [4.6, 6.0, 7.0], "ωB97M-V": [4.1, 5.7, 6.7], "spread": [1.3, 1.0, 0.9]}, "desorption_of_its_by_product": "at once", "log10_chance_that_a_colliding_molecule_reacts_before_it_leaves": {"r²SCAN+rVV10": [-17.3, -14.9, -13.2], "rev-vdW-DF2": [-19.1, -16.3, -14.4], "optB88-vdW": [-15.1, -13.1, -11.7], "HSE06-D3(BJ)": [-17.1, -14.7, -13.0], "ωB97M-V": [-16.5, -14.2, -12.6], "spread": [4.0, 3.2, 2.7]}, "log10_rate_per_site_per_second": {"r²SCAN+rVV10": [-13.1, -10.7, -9.1], "rev-vdW-DF2": [-14.9, -12.2, -10.3], "optB88-vdW": [-10.9, -8.9, -7.6], "HSE06-D3(BJ)": [-12.9, -10.5, -8.9], "ωB97M-V": [-12.3, -10.1, -8.5], "spread": [4.0, 3.3, 2.7]}}]}}, "run_times": ["annealing of the layer with the learned potential PET-MAD and D3(BJ), 2 runs (200 to 233 atoms): 1,495 to 1,581 s each on 16 vCPUs (AMD EPYC).", "search for the precursor's poses on the layer with the learned potential PET-MAD and D3(BJ), 2 runs (213 to 246 atoms): 1,185 to 1,756 s each on 16 vCPUs (AMD EPYC).", "search for the precursor's reaction in the layer with the learned potential PET-MAD and D3(BJ), 2 runs (213 to 246 atoms): 4,903 to 5,276 s each on 16 vCPUs (AMD EPYC).", "r²SCAN+rVV10 relaxation of a molecule in the DFT code, with the learned potential PET-MAD choosing the steps, 2 runs (2 to 13 atoms): 14 to 85 s each on 8 vCPUs (AMD EPYC).", "r²SCAN+rVV10 single point of a molecule in the DFT code, with a search for lower electronic states, 2 runs (2 to 13 atoms): 18 to 46 s each on 8 vCPUs (AMD EPYC).", "r²SCAN+rVV10 relaxation, with the learned potential PET-MAD choosing the steps, 23 runs (200 to 246 atoms): 35 to 372 s each on 16 vCPUs (AMD EPYC, Intel Xeon).", "anneals by molecular dynamics, and relaxations with a learned potential, and not DFT, 5 runs (213 to 246 atoms): 74 to 300 s each on one shared H100.", "r²SCAN+rVV10 single point, with a search for lower electronic states, 12 runs (200 to 246 atoms): 79 to 462 s each on 16 vCPUs (AMD EPYC, Intel Xeon).", "r²SCAN+rVV10 search for a saddle in the DFT code, with the learned potential PET-MAD choosing the steps, 4 runs (213 to 246 atoms): 122 to 308 s each on 16 vCPUs (AMD EPYC, Intel Xeon).", "rev-vdW-DF2 single point, with a search for lower electronic states, 2 runs (200 to 233 atoms): 91 to 107 s each on 16 vCPUs (Intel Xeon).", "optB88-vdW single point, with a search for lower electronic states, 2 runs (200 to 233 atoms): 57 to 75 s each on 16 vCPUs (AMD EPYC).", "HSE06-D3(BJ) single point, with a search for lower electronic states, 2 runs (200 to 233 atoms): 235 to 636 s each on 16 vCPUs (AMD EPYC, Intel Xeon).", "ωB97M-V single point, with a search for lower electronic states, 2 runs (200 to 233 atoms): 1,474 to 1,689 s each on 16 vCPUs (Intel Xeon).", "rev-vdW-DF2 single point of a molecule in the DFT code, with a search for lower electronic states, 2 runs (2 to 13 atoms): 12 to 25 s each on 8 vCPUs (AMD EPYC).", "optB88-vdW single point of a molecule in the DFT code, with a search for lower electronic states, 2 runs (2 to 13 atoms): 10 to 25 s each on 8 vCPUs (AMD EPYC).", "HSE06-D3(BJ) single point of a molecule in the DFT code, with a search for lower electronic states (13 atoms): 9 s on one H200.", "ωB97M-V single point of a molecule in the DFT code, with a search for lower electronic states (13 atoms): 17 s on one H200.", "HSE06-D3(BJ) single point of a molecule in the DFT code, with a search for lower electronic states (2 atoms): 11 s on 8 vCPUs (AMD EPYC).", "ωB97M-V single point of a molecule in the DFT code, with a search for lower electronic states (2 atoms): 28 s on 8 vCPUs (AMD EPYC).", "rev-vdW-DF2 single points on 4 structures in the DFT code, with a search for lower electronic states, 2 runs (213 to 246 atoms): 250 to 523 s each on 16 vCPUs (AMD EPYC, Intel Xeon).", "optB88-vdW single points on 4 structures in the DFT code, with a search for lower electronic states, 2 runs (213 to 246 atoms): 306 to 334 s each on 16 vCPUs (AMD EPYC).", "HSE06-D3(BJ) single points on 4 structures in the DFT code, with a search for lower electronic states, 2 runs (213 to 246 atoms): 1,392 to 3,461 s each on 16 vCPUs (AMD EPYC, Intel Xeon).", "a run of the DFT code that needed more memory, 2 runs (213 to 244 atoms): 3,202 to 11,248 s each on 16 vCPUs (Intel Xeon).", "ωB97M-V single points on 4 structures in the DFT code, with a search for lower electronic states, 2 runs (213 to 246 atoms): 2,253 to 5,595 s each on 32 vCPUs (AMD EPYC, Intel Xeon).", "r²SCAN+rVV10 force constants by finite differences in the DFT code (213 atoms): 2,700 s on 16 vCPUs (Intel Xeon).", "r²SCAN+rVV10 force constants by finite differences in the DFT code (13 atoms): 432 s on 8 vCPUs (AMD EPYC)."]}